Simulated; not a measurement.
{"formula": "Y3Co8Sn4", "space_group": "P6_3mc", "property": "magnetic ground state among collinear orders", "method": {"name": "r²SCAN", "program": "dft", "known_error": "On metals of V to Ni other than oxides and halides in our tests, it told rightly whether a magnet has a net moment or is an antiferromagnet in 82 of 96, made strong magnets' net moments 14% too large on average, and gave moments to 13 of 22 that have no magnetic order. Its competing phases and elements may have used any of our builds. Put on one zero, their energies agreed within 0.13 meV per atom in nine of ten, but about one magnetic run in fifty ended in another state."}, "notes": ["The moments are spins alone, and a site's is that within a sphere whose radius is about 0.4 of its atom's shortest bond.", "A label such as Co1 counts that element's sites, in the structure's order.", "The values with spin–orbit coupling rest on a further run, with no atom moved and the spins started along c. All the others leave it out.", "r²SCAN puts the magnetic metals Cr, Fe and Co too low in energy beside many of their compounds, so one that has been made can seem unstable, most of all where that element is among its competing phases.", "Plain r²SCAN's moments in the antiferromagnetic metals that we tested were about right where the measured ones are large, but 1 to 2 μB too high where those are about 2 μB or less. Plain r²SCAN also gives moments, small or large, to many metals that have no magnetic order."], "caution": "Some of these results are doubtful; see the notes after them.", "values": {"magnetic_order": "antiferromagnetic", "kind_of_order_is_decided_in_this_method": false, "net_moment_μB_per_formula_unit": 0.0, "site_moments_μB": {"Y": [0.02, -0.02], "Co1": [1.98, -1.98], "Co2": [0.83, -0.83], "Co3": [1.8, -1.8], "Co4": [1.69, -1.69]}, "with_spin_orbit": {"sizes_of_spin_moments_μB": {"Co": {"from": 0.83, "to": 1.98}}}, "without_it_on_the_same_k_points": {"sizes_of_spin_moments_μB": {"Co": {"from": 0.83, "to": 1.98}}}, "list_of_orders": [{"order": "spins opposed in none of the Co3–Co4 pairs at 2.37 Å, none of the Co1–Co3 pairs at 2.38 Å and all of the Co2–Co4 pairs at 3.96 Å", "energy_meV_per_magnetic_atom": 0}, {"order": "spins opposed in none of the Co3–Co4 pairs at 2.37 Å, none of the Co1–Co3 pairs at 2.38 Å and 1/3 of the Co2–Co4 pairs at 3.96 Å", "energy_meV_per_magnetic_atom": 1.2}, {"order": "spins opposed in 1/6 of the Co3–Co4 pairs at 2.37 Å, none of the Co1–Co3 pairs at 2.38 Å and 5/6 of the Co2–Co4 pairs at 3.96 Å", "energy_meV_per_magnetic_atom": 30}, {"order": "spins opposed in all of the Co3–Co4 pairs at 2.37 Å, none of the Co1–Co3 pairs at 2.38 Å and all of the Co2–Co4 pairs at 3.96 Å", "energy_meV_per_magnetic_atom": 136}]}, "measured": ["Measured: saturation moment per atom 0.1693 μB (polycrystal, 2 K, isothermal magnetisation)."], "structure": {"cell": {"a": 8.967, "c": 7.362}, "sites": [["Y", "6c", 0.4711, 0.5289, 0], ["Co", "2a", 0, 0, 0.215], ["Co", "2b", "1/3", "2/3", 0.288], ["Co", "6c", 0.0983, 0.9017, 0.9679], ["Co", "6c", 0.1586, 0.8414, 0.675], ["Sn", "2b", "1/3", "2/3", 0.6663], ["Sn", "6c", 0.173, 0.827, 0.2956]], "relaxed_in": "r²SCAN", "starting_structure": "a calculated one from the Materials Project"}, "ground_state": {"method": "r²SCAN", "program": "dft", "energy_above_hull_meV_per_atom": 83}, "notes_on_the_results": {"notes": ["By their coarse meshes of k-points, the list's energies can be several meV off.", "The magnetic order is undecided, since the lowest states are too close to rank with confidence. One of them has a net moment of 10.6 μB per formula unit, and the values are for another. Spins are parallel out to 3.68 Å, and opposed in 2/3 of the Co2–Co4 pairs at 3.93 Å and in none of the Co3–Co3 pairs at 3.98 Å.", "This is the lowest state found from 83 collinear starts. The list's distances and energies, per Co, are from rougher runs with fewer k-points, on the structure relaxed from parallel spins. The order that ends lowest has none of Co3–Co4 at 2.37 Å, none of Co1–Co3 at 2.38 Å and 2/3 of Co2–Co4 at 3.96 Å opposed. With the two compared states relaxed and with the full k-points, this state lies 3.2 meV per Co below the state that parallel spins led to. The order that is lowest in the list ends 3.2 meV per Co above this one. Some spins of a parallel start turned over by themselves, so there is no relaxed parallel state to compare with. The list leaves out further states, from +48 up.", "In its magnetic order, a distortion shifts atoms by up to 0.03 Å, which is averaged out in the structure that is given."]}}